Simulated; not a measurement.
{"formula": "CuOsF6", "space_group": "P-1", "property": "orbital make-up of the electronic states", "method": {"name": "r²SCAN+U (U = 3 eV on Cu), with Löwdin's projections of the states", "program": "our DFT code", "known_error": "In our tests on eleven compounds of Cr to Ni, VASP's U, which acts on other orbitals than our DFT code's, gave the d states 1 to 9 points more of the valence edge, in one made the lowest empty state another band's, and moved the d states' centre up by up to 0.4 eV and the anion's p down by up to 0.6 in the five where those were compared, while another choice of orbitals often changes a share by 10 to 60% of itself."}, "notes": ["Our DFT code projects the states on free atoms' orbitals, made orthogonal by Löwdin's method, and our own script averages over energy, so counts and shares are approximate.", "A shell's centre is the mean energy of the middle 80% of its filled states, over all its element's atoms, and its marks are the means around their 10% and 90% points. Its count includes its share of the bonds, so a formally empty shell has one too.", "What a shell has below the lowest energy that is counted, as in the 2s bands of N, O and F, is left out, so its count can be short.", "Energies are from the valence-band top, and states are counted down to −12 eV. A shell may have gaps between its marks, so its centre is a mean and needn't be a level. Weight in a distant band can pull a mark far out, and the centre too.", "The U lowers the filled states of the shell that it acts on and raises the empty ones, so these figures depend on its size.", "The shares of the highest filled and the lowest empty state are means over any states that are degenerate with them. Those within 0.3 eV can differ, since a flatter band nearby can outweigh that state.", "The rest of the states lies in shells that aren't named, such as most elements' outer s, or in no orbital, as between the atoms. Most metals' empty p shells aren't projected on, so their neighbours' counts and shares take in part of that weight.", "These states are calculated without spin–orbit coupling, which would split Os 5d.", "The remaining notes are on the crystal's structure and ground state.", "The magnetic orders were compared without spin–orbit coupling, which is strong on Os, and can change which is lowest.", "r²SCAN+U can choose the wrong magnetic order, or give one to a crystal that really has none.", "With a U, an order of the d orbitals can distort a crystal far more than it really does."], "caution": "The crystal's structure or ground state is in some doubt; see the notes after the results.", "values": {"filled_shells": {"Cu 3d": {"electrons_per_atom": 9.2, "centre_eV": -4.1, "lower_mark_eV": -6.8, "upper_mark_eV": -2.7}, "Os 5d": {"electrons_per_atom": 5.3, "centre_eV": -4.25, "lower_mark_eV": -8.4, "upper_mark_eV": -0.5}, "F 2p": {"electrons_per_atom": 5.6, "centre_eV": -5.84, "lower_mark_eV": -8.1, "upper_mark_eV": -3.8}}, "shares_within_0.3_eV_of_the_valence_band_top_percent": {"Os 5d": 63, "F 2p": 20, "Cu 3d": 15, "the rest": 2}, "shares_within_0.3_eV_of_the_conduction_band_bottom_percent": {"Cu 3d": 59, "Os 5d": 20, "F 2p": 18, "the rest": 3}, "shares_of_the_highest_filled_state_percent": {"Os 5d": 74, "F 2p": 24, "Cu 3d": 1, "the rest": 2}, "shares_of_the_lowest_empty_state_percent": {"Cu 3d": 75, "F 2p": 15, "Os 5d": 6, "the rest": 3}}, "structure": {"cell": {"a": 4.915, "b": 4.983, "c": 5.343, "alpha": 115.26, "beta": 90.26, "gamma": 118.19}, "sites": [["Cu", "1a", 0, 0, 0], ["Os", "1f", 0.5, 0, 0.5], ["F", "2i", 0.108, 0.8662, 0.2606], ["F", "2i", 0.2568, 0.8535, 0.7542], ["F", "2i", 0.4198, 0.5454, 0.2665]], "relaxed_in": "r²SCAN+U (U = 3 eV on Cu)", "starting_structure": "a calculated one, made by putting other elements into a structure from the Materials Project or the Crystallography Open Database and relaxing it with the learned potential PET-OMat"}, "ground_state": {"method": "r²SCAN+U", "program": "our DFT code", "energy_above_hull_meV_per_atom": 24, "magnetic_order": "antiferromagnetic", "kind_of_order_is_decided_in_this_method": false}, "notes_on_the_results": {"notes": ["The remaining notes are on the crystal's structure and ground state.", "The crystal's relaxation began in space group R-3 with 8 atoms in the primitive cell, and didn't keep that symmetry.", "The magnetic order is undecided, since the lowest states are too close to rank with confidence.", "The gap depends on the order: in r²SCAN+U and on the same k-points, another state, with a net moment of 3.0 μB per formula unit, has no gap.", "The electrons with a U may settle in several states, and this is the lowest that a search found in this cell.", "The crystal has moments on Os, which has no U, and in our tests on such compounds the gap in r²SCAN+U was typically a third of HSE06's."]}, "run_times": {"this_property": ["Our DFT code, r²SCAN+U single point with density of states (16 atoms, 144 k-points, 880-point k-mesh for the density of states, spin-polarised): 3.6 min on 16 vCPUs (Intel Xeon)."]}}